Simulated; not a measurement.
{"formula": "Ba2YPtO6", "space_group": "Fm-3m", "property": "magnetocrystalline anisotropy and orbital moments", "method": {"name": "r²SCAN with spin–orbit coupling, by second variation with a local stand-in for r²SCAN's exchange–correlation kernel in the spins' response", "program": "dft", "known_error": "On 20 ferromagnetic metals in our tests, given their measured structures and orders, it had the measured easy direction for 15 and the anisotropy constant within a factor of two for 10, but another order can reverse its sign."}, "notes": ["These values belong to the calculated collinear order, which may well not be the real one, and another order would have others.", "The finest k-mesh has 343 points, with 89 empty bands and a smearing of 0.1 eV.", "By its cubic symmetry the crystal has no anisotropy of second order.", "The remaining notes are on the crystal's structure and ground state.", "Without a U, r²SCAN can turn an insulating oxide or halide with moments into a metal.", "The magnetic orders were compared without spin–orbit coupling, which is strong on Pt, and can change which is lowest.", "r²SCAN can give a metal moments that are too large, or that the real one lacks, and can choose the wrong order."], "caution": "The crystal's structure or ground state is in some doubt; see the notes after the results.", "values": {"anisotropy_constant_MJ_per_m3": null}, "structure": {"cell": {"a": 8.365}, "sites": [["Ba", "8c", 0.25, 0.25, 0.25], ["Y", "4a", 0, 0, 0], ["Pt", "4b", 0.5, 0.5, 0.5], ["O", "24e", 0.2635, 0, 0]], "relaxed_in": "r²SCAN", "starting_structure": "a calculated one from the Alexandria database"}, "ground_state": {"method": "r²SCAN", "program": "dft", "energy_above_hull_meV_per_atom": 0, "magnetic_order": "ferromagnetic"}, "notes_on_the_results": {"notes": ["None of the figures below is given as a value, since it is an oxide or a halide that comes out as a metal, which is often false and then spoils the anisotropy.", "Spin–orbit coupling is added to the collinear state by second variation. In r²SCAN the spin moments within atomic spheres are Pt 0.34, O 0.09 μB. The net spin moment gives μ₀M = 0.08 T.", "Orbital moments within atomic spheres, in second variation, with the spins along a, and positive where parallel to the atom's spin: Pt 0.167; O 0.016 μB.", "The remaining notes are on the crystal's structure and ground state.", "The Pt ions lie on a symmetry axis and, by a rough count from the net moment, may have their d level partly filled. Uniform strains that split it led to no clearly lower state, but no run started from a Jahn–Teller distortion that alternates from ion to ion. So r²SCAN could have missed a gap that needs such a distortion, or an order of the orbitals or charges.", "Spin–orbit coupling takes the ground state's largest spin moment from 0.34 to 0.14 μB."]}, "run_times": {"this_property": ["r²SCAN single point with force-theorem magnetic anisotropy (10 atoms, 7×7×7 k-mesh, spin-polarised): 34 s on 4 vCPUs (AMD EPYC)."]}}